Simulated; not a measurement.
{"formula": "LiSrP3O9", "space_group": "P-1", "property": "band gap", "method": {"name": "HSE06, without phonons or spin–orbit coupling, but for the values that name the coupling", "program": "dft"}, "notes": ["HSE06's band edges were sought on its k-mesh, at points where the ground state's bands lie at or near their edges, and where its own levels pointed to a narrower gap. So a place that symmetry doesn't fix is usually taken from those bands, and is only rough.", "Coordinates of k are in the reciprocal axes of the conventional cell."], "structure": {"cell": {"a": 6.783, "b": 7.196, "c": 7.388, "alpha": 83.48, "beta": 80.36, "gamma": 81.47}, "sites": [["Li", "2i", 0.034, 0.1754, 0.1743], ["Sr", "2i", 0.4834, 0.7721, 0.8487], ["P", "2i", 0.0878, 0.6145, 0.2166], ["P", "2i", 0.2708, 0.8445, 0.4418], ["P", "2i", 0.3501, 0.2858, 0.7668], ["O", "2i", 0.1238, 0.749, 0.0493], ["O", "2i", 0.1459, 0.3555, 0.6905], ["O", "2i", 0.1501, 0.4087, 0.2036], ["O", "2i", 0.181, 0.6715, 0.3849], ["O", "2i", 0.2082, 0.8561, 0.6434], ["O", "2i", 0.2437, 0.014, 0.3089], ["O", "2i", 0.3354, 0.1154, 0.902], ["O", "2i", 0.4329, 0.4408, 0.835], ["O", "2i", 0.4887, 0.2313, 0.5754]], "relaxed_in": "r²SCAN", "starting_structure": "a measured one from the Crystallography Open Database"}, "values": {"band_gap_eV": 7.64, "gap_type": "indirect, but nearly direct", "valence_top_at": "near k = (0.07, −0.11, 0.29)", "conduction_bottom_at": "Γ", "least_direct_gap_eV": 7.66, "least_direct_gap_at": "Γ", "band_gap_with_spin_orbit_eV": 7.64}, "ground_state": {"method": "r²SCAN", "program": "dft", "energy_above_hull_meV_per_atom": 0, "band_gap_eV": 6.47, "magnetic_order": "none"}, "notes_on_the_results": {"notes": ["At their nearest, the two edges' k-points lie 0.28 Å⁻¹ apart.", "Spin–orbit coupling doesn't change the gap in r²SCAN on this structure, and so is taken not to change HSE06's."], "on_the_method": {"known_error": "In our tests on 19 crystals other than halides to which it gave over 6 eV, HSE06 missed the measured gap, mostly an edge of absorption, by 0.65 eV on average, and was usually too narrow."}}, "run_times": {"this_property": ["HSE06 single point with band energies (28 atoms, 16 k-points, bands at 1 k-point): 24 s on 16 vCPUs (AMD EPYC).", "r²SCAN+SOC single point with band energies (28 atoms, 36 k-points, with a search for the band edges over many further k-points): 32 s on 16 vCPUs (AMD EPYC).", "Together these used 15 vCPU-minutes.", "Of these, the runs added for a study of the band edges with spin–orbit coupling (methods run: r²SCAN+SOC) used 8.5 vCPU-minutes.", "A calculation may also rest on runs that weren't added for it."]}}